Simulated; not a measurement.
{"formula": "Y2MnFeSi2", "space_group": "P-4m2", "property": "magnetocrystalline anisotropy and orbital moments", "method": {"name": "r²SCAN with spin–orbit coupling, in the projected form, by second variation, summed by tetrahedra, without the spins' canting", "program": "dft", "known_error": "On 20 ferromagnetic metals in our tests, given their measured structures and orders, it had the measured easy direction for 16 and the anisotropy constant within a factor of two for 10, but another order can reverse its sign. r²SCAN has no unique form for spins that can tilt. On 60 random magnets with small cells, in the DFT code but with smearing, older PAW data and coarser k-meshes, the spin–orbit part in its multicollinear form, which we trust less, differed from the projected form's by a median of 21%, and had the other sign for 6."}, "notes": ["These values belong to the calculated collinear order, which may well not be the real one, and another order would have others.", "The anisotropy is for 0 K, and includes the dipolar energy. We haven't tested the orbital moments against measurements.", "The remaining notes are on the crystal's structure and ground state.", "r²SCAN puts the magnetic metals Cr, Fe and Co too low in energy beside many of their compounds, so one that has been made can seem unstable, most of all where that element is among its competing phases.", "r²SCAN can give a metal moments that are too large, or that the real one lacks, and can choose the wrong order."], "caution": "The crystal's structure or ground state is in some doubt; see the notes after the results.", "values": {"anisotropy_constant_MJ_per_m3": 0.11, "anisotropy_energy_meV_per_magnetic_atom": 0.038, "easy_axis": "[0 1 0.79]", "hard_axis": "[0 1 −0.40]", "direction_is_clear_of_the_k_point_error": true, "orbital_moments_μB": {"spins along [0 1 0.79]": {"Y": 0.001, "Mn": 0.015, "Fe": 0.061}, "spins along a": {"Y": -0.004, "Mn": 0.009, "Fe": 0.06}}}, "structure": {"cell": {"a": 3.989, "c": 7.05}, "sites": [["Y", "2g", 0, 0.5, 0.3352], ["Mn", "1a", 0, 0, 0], ["Fe", "1b", 0.5, 0.5, 0], ["Si", "2g", 0, 0.5, 0.7854]], "relaxed_in": "r²SCAN", "starting_structure": "a calculated one from the Open Quantum Materials Database"}, "ground_state": {"method": "r²SCAN", "program": "dft", "energy_above_hull_meV_per_atom": 58, "magnetic_order": "antiferromagnetic", "kind_of_order_is_decided_in_this_method": false}, "notes_on_the_results": {"notes": ["In the calculated order, spins are opposed in half of the Fe–Mn pairs at 2.82 Å and in half of the Fe–Fe pairs at 3.99 Å. The real crystal's pattern can be another.", "Spin–orbit coupling is added to the collinear state by second variation. In r²SCAN the spin moments within atomic spheres are Y ±0.06; Mn ±3.34; Fe ±2.54; Si ±0.05 and ±0.01 μB. The magnetic atoms are taken to be those of Mn and Fe.", "The easiest direction is [0 1 0.79]. Spins along a cost 0.0381 meV per magnetic atom more, and along [0 1 −0.40], the hardest, 0.2022. The barrier between the first two is K = 0.109 MJ/m³, to within about 0.013 from the k-points and how they are summed. The order has less symmetry than the crystal, and this is for the domain whose spins are reversed by the shortest step along b and kept by that along a.", "In meV per magnetic atom, the energy along a less that along [0 1 0.79] is made of +0.056 from spin–orbit coupling in second variation with smearing, +0.009 from removing the smearing and −0.027 from the dipolar fields between the atoms (without a sample's shape). Half the change in each element's spin–orbit energy is Y +0.031, Mn +0.028, Fe +0.002, Si −0.006. That splits what two elements cause together equally between them, and would add up to the first part if second order were exact.", "Orbital moments are means over a site's atoms, projected on orthogonalised (Löwdin) atomic orbitals, in second variation, and positive where parallel to the atom's spin.", "The dipolar part is summed over the spin density of the run without spin–orbit coupling. It leaves out each atom's field on itself, taking an atom to be all the points that lie nearest to it. With touching spheres as the atoms, it would be −0.028 meV per magnetic atom, in place of −0.027.", "In its projected form, r²SCAN sees the spin density only along the direction that is being tested, so a tilt of the spins away from that direction has no exchange field. Symmetry lets the spins cant when they lie along some of these directions. The projected form leaves out the energy of that canting, which can exceed the whole anisotropy, and reverse its sign.", "The finest k-mesh has 1,728 points. The directions' energies are summed on it by tetrahedra, which have no smearing but converge more slowly with the k-mesh. The density, the spin and orbital moments and the elements' shares have a Gaussian smearing of 0.1 eV. The PAW data and the cutoff, of 561 eV, are the defaults of the DFT code.", "The remaining notes are on the crystal's structure and ground state.", "The magnetic order is undecided, since the lowest states are too close to rank with confidence.", "In its magnetic order, a distortion strains the crystal by up to 0.9% and shifts atoms by up to 0.02 Å, which is averaged out in the structure that is given."]}, "run_times": {"this_property": ["r²SCAN single point (12 atoms, 216 k-points, spin-polarised): 97 s on 8 vCPUs (Intel Xeon).", "NumPy and SciPy, dipolar sum over the spin density: 9 s on 8 vCPUs (Intel Xeon).", "r²SCAN single point with force-theorem magnetic anisotropy, continued from the converged state (12 atoms, 216 k-points, 1,728-point k-mesh for the non-self-consistent bands, spin-polarised): 16 min on 8 vCPUs (Intel Xeon).", "Together these used 2.4 vCPU-hours."]}}